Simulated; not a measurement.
{"formula": "C", "space_group": "Fd-3m", "property": "point defect", "of": {"defect": "interstitial Li"}, "method": {"name": "HSE06 supercell at one k-point, with the atoms relaxed from where r²SCAN left them after a search in PBEsol, and corrected for its size, with r²SCAN's changes of energy in a larger supercell of 280 atoms", "program": "VASP 6.6.1, with our DFT code for the band gap and the permittivities, and pydefect 0.10.1 for the correction", "known_error": "This sort of defect wasn't checked systematically, but donors' levels deeper than 0.1 eV were 0.3 eV from measured ones on average, and anion vacancies' 0.5 eV; those tests had no larger supercell and no relaxation in the hybrid."}, "notes": ["Charges from +1 to −1 were calculated, in a supercell of 128 atoms whose images lie 10.1 Å apart. There, at one mean-value k-point, away from Γ, VASP relaxed four defect structures with PBEsol, and then, with r²SCAN, the best at each charge that the defect held. A relaxation stops, often at its first step in the second functional, once it is predicted to gain under 4 meV more in the first or 8 meV in the second, and that gain is counted. One that runs out of steps may have up to 50 meV left. The size correction (after Kumagai and Oba) uses a static permittivity of 5.8.", "The study in r²SCAN has these doubts. A charge more negative than 0 would be unusual for this defect, and isn't counted. Its last electrons may be trapped on the host's atoms beside it. Whether a charge more negative than 0 is stable isn't known, since that turns on an energy that this method can't give. The hybrid started only from its structures, so a level beside a charge of −1 isn't settled here either.", "Only the nearest neighbours are listed, so longer bonds may be left out.", "The remaining notes are on the crystal's structure and ground state.", "A real form can lie above another if it is made at high pressure or temperature. DFT can also misrank two forms, as r²SCAN puts rutile above anatase, and hcp Co above bcc.", "The gap in r²SCAN is typically 20 to 30% too narrow, by our tests."], "caution": "Some of these results are doubtful; see the notes after them.", "values": {"host_band_gap_eV": 5.3, "stable_charges": [1, 0], "further_charges_may_be_stable": true, "transition_levels": [{"charges": "+1/0", "above_valence_band_eV": 4.74, "below_conduction_band_eV": 0.56}], "capture_of_a_carrier": {"charge_before": 0, "captures": "hole", "zero_phonon_line_eV": 4.74, "relaxation_energy_eV": 1.38, "mean_phonon_energy_meV": 78, "huang_rhys_factor": 17.6, "classical_barrier_to_nonradiative_capture_eV": 2.06, "emission_peak_if_radiative_eV": 3.36, "emission_width_at_300_K_eV": 0.81}}, "structure": {"origin_choice": 2, "cell": {"a": 3.56}, "sites": [["C", "8a", 0.125, 0.125, 0.125]], "relaxed_in": "r²SCAN", "starting_structure": "a measured one from the Crystallography Open Database"}, "ground_state": {"method": "r²SCAN", "program": "our DFT code", "energy_above_hull_meV_per_atom": 113, "magnetic_order": "none"}, "notes_on_the_results": {"notes": ["VASP then relaxed the perfect cell and three of the defect's structures in HSE06, on the same lattice. The perfect cell's atoms hardly moved. The valence-band top is the perfect cell's highest level, moved by r²SCAN's step from its k-point to the true top, and the gap of 5.3 eV is HSE06's by our DFT code.", "With r²SCAN, VASP also relaxed the states that are stable or nearly so in a larger supercell, of 280 atoms whose images lie 12.8 Å apart, and corrected them likewise. That changed their energies by −0.03 eV at +1, −0.10 eV at 0 and −0.25 eV at −1. HSE06 wasn't run in that cell, and its energies at those charges are given the same changes. A still larger cell might move a level by up to as much again, either way.", "As the Fermi level rises through the gap, the defect's charge seems to go from +1 to 0, then −1. (+1/0) lies 4.74 eV above the valence-band top and 0.56 eV below the conduction-band bottom. (0/−1) isn't settled, and came out 4.89 eV above the valence-band top and 0.41 eV below the conduction-band bottom.", "Counting from the valence-band top, the study from r²SCAN's energies, in the same gap, has (+1/0) at 4.59 eV; (0/−1) at 4.86 eV. Not all of that study's levels are settled.", "At a charge of +1, it has 10 C at 1.63 to 1.83 Å. At a charge of 0, with one unpaired electron and 68% of the atoms' spin on two C, it has 10 C at 1.62 to 1.96 Å. At a charge of −1, it has 9 C at 1.61 to 1.90 Å.", "The defect's own relaxation in HSE06 gained 0.00 eV at +1, 0.02 eV at 0 and 0.02 eV at −1.", "At a charge of 0 the defect can capture a hole from the valence-band top, which frees 4.74 eV. The atoms then move, by 1.3 amu^½ Å in mass-weighted distance, and give 1.38 eV to phonons, so the emission peaks at 3.36 eV. By the forces that set off that motion, the phonons' mean energy is 78 meV, and so the Huang–Rhys factor is 18. That makes the band 0.77 eV wide at half its height in the cold, and 0.81 eV at 300 K. The two states' parabolas cross 2.1 eV up, which is the classical barrier to capture without light. Any error in HSE06's gap passes into these energies. Stiff modes rule the phonons' mean energy, so the Huang–Rhys factor is a lower bound. In our one test, HSE06 put the emission of C in GaN 0.6 eV too low.", "HSE06 often makes so wide a gap too narrow, by a few tenths of an eV or, in the widest, by over 2 eV, so levels may lie further from one edge or both than is given, and one just inside the true gap may be missed.", "The remaining notes are on the crystal's structure and ground state.", "Another structure of this formula, a measured one (COD 1200018) in space group R-3m, whose strongest bonds, judged by their lengths, form layers, lies 113 meV per atom below the crystal."]}, "run_times": {"this_property": ["Our DFT code, r²SCAN single point (2 atoms, 9×9×9 k-mesh): 3 s on 4 vCPUs (AMD EPYC).", "Our DFT code, HSE06 single point with band energies (2 atoms, 432 k-points, bands at 2 k-points): 3 s on 16 vCPUs (Intel Xeon).", "Our DFT code, r²SCAN single point with band energies (2 atoms, 12×12×12 k-mesh, bands at 4 k-points): 2 s on 4 vCPUs (AMD EPYC).", "Our DFT code, r²SCAN DFPT Γ-point phonons, permittivity and Born charges with their ground state (2 atoms, 9×9×9 k-mesh, 9×9×9 k-mesh for the density and further k-points of its own for the field's response): 4 s on 4 vCPUs (AMD EPYC).", "pydefect, finite-size charge corrections, 10 runs: 2 to 3 s each on 4 vCPUs (AMD EPYC), summing to 26 s.", "Its runs, timed or not, include those on the perfect crystal, and the semilocal search for the defect's structures."]}}